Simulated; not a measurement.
{"formula": "Sr2AlVO6", "space_group": "Fm-3m", "property": "Bader charges", "method": {"name": "r²SCAN, with Bader's analysis of the density", "program": "our DFT code", "known_error": "In our tests on over 100 crystals, our DFT code's and VASP's mean charges of an element differed by 0.01 e in the median, and by about 0.3 e at most, in perchlorates, where our DFT code's match a calculation with all the electrons."}, "notes": ["A Bader charge is not an oxidation state: in a salt it's usually smaller, and in an alloy it also counts how the atoms share the space.", "Our own script averages the atoms' charges, and gives any maximum of the density on a bond between two like atoms of a non-metal or metalloid to those atoms.", "The remaining notes are on the crystal's structure and ground state.", "The gap in r²SCAN is typically 20 to 30% too narrow, by our tests."], "structure": {"cell": {"a": 7.591}, "sites": [["Sr", "8c", 0.25, 0.25, 0.25], ["Al", "4a", 0, 0, 0], ["V", "4b", 0.5, 0.5, 0.5], ["O", "24e", 0.252, 0, 0]], "relaxed_in": "r²SCAN", "starting_structure": "a calculated one from the Open Quantum Materials Database"}, "values": {"mean_charges_e": {"Sr": 1.62, "Al": 2.59, "V": 2.37, "O": -1.37}, "mean_basin_volumes_Å3": {"Sr": 14.5, "Al": 3.2, "V": 6.1, "O": 11.8}}, "ground_state": {"method": "r²SCAN", "program": "our DFT code", "energy_above_hull_meV_per_atom": 78, "magnetic_order": "none"}, "run_times": {"this_property": ["Our DFT code, r²SCAN single point with Bader charges (10 atoms, 7×7×7 k-mesh): 9 s on 4 vCPUs (AMD EPYC)."]}}